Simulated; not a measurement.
{"formula": "YPdSi", "space_group": "Imm2", "property": "orbital make-up of the electronic states", "method": {"name": "r²SCAN, with Löwdin's projections of the states", "program": "our DFT code", "known_error": "In our tests on 61 crystals, our DFT code and VASP agreed within 0.05 eV on a centre and 1 point on a share nine times in ten, but another choice of orbitals often changes a share by 10 to 60% of itself, and typically moves a centre by 0.1 eV, or by 0.3 for an early metal's d and 0.7 for a metal's p."}, "notes": ["Our DFT code projects the states on free atoms' orbitals, made orthogonal by Löwdin's method, and our own script averages over energy, so counts and shares are approximate.", "A shell's centre is the mean energy of the middle 80% of its filled states, over all its element's atoms, and its marks are the means around their 10% and 90% points. Its count includes its share of the bonds, so a formally empty shell has one too.", "Energies are from the Fermi level, and states are counted down to −12 eV, or −17 for Y 4d and Si 3p. A shell may have gaps between its marks, so its centre is a mean and needn't be a level. Weight in a distant band can pull a mark far out, and the centre too.", "Densities of states are of both spins, and are converged to about 5%, except beside narrow peaks and in dips. Those at the Fermi level are averaged over about 0.1 eV, so beside a steep edge they take in its tail.", "The rest of the states lies in shells that aren't named, such as most elements' outer s, or in no orbital, as between the atoms. Most metals' empty p shells aren't projected on, so their neighbours' counts and shares take in part of that weight.", "The d shell of Y is wide enough to take in part of the neighbours' states, so its weight in the filled states and at the Fermi level can be too high."], "structure": {"cell": {"a": 4.308, "b": 21.02, "c": 7.458}, "sites": [["Y", "2a", 0, 0, 0], ["Y", "2b", 0, 0.5, 0.0913], ["Y", "4d", 0, 0.1676, 0.0833], ["Y", "4d", 0, 0.3338, 0.9995], ["Pd", "4d", 0, 0.1048, 0.7105], ["Pd", "4d", 0, 0.2681, 0.3711], ["Pd", "4d", 0, 0.4285, 0.7148], ["Si", "4d", 0, 0.0615, 0.3829], ["Si", "4d", 0, 0.2336, 0.7005], ["Si", "4d", 0, 0.4036, 0.383]], "relaxed_in": "r²SCAN", "starting_structure": "a calculated one from the Alexandria database"}, "values": {"filled_shells": {"Y 4d": {"electrons_per_atom": 2.1, "centre_eV": -2.67, "lower_mark_eV": -6.9, "upper_mark_eV": -0.4}, "Pd 4d": {"electrons_per_atom": 9.2, "centre_eV": -3.71, "lower_mark_eV": -4.9, "upper_mark_eV": -2.2}, "Si 3p": {"electrons_per_atom": 3.1, "centre_eV": -2.88, "lower_mark_eV": -5.1, "upper_mark_eV": -0.6}}, "states_at_the_fermi_level_per_eV_per_atom": 0.35, "mean_states_per_eV_per_atom_in_ranges_from_the_fermi_level": {"−1.5 to 0 eV": 0.56, "−0.3 to 0 eV": 0.38, "0 to 0.3 eV": 0.32, "0 to 1.5 eV": 0.46}, "shares_at_the_fermi_level_percent": {"Y 4d": 39, "Si 3p": 34, "Pd 4d": 18, "the rest": 9}, "states_at_the_fermi_level_per_eV_per_atom_of_its_element": {"Y 4d": 0.41, "Pd 4d": 0.19, "Si 3p": 0.35}}, "ground_state": {"method": "r²SCAN", "program": "our DFT code", "energy_above_hull_meV_per_atom": 6, "magnetic_order": "none"}, "notes_on_the_results": {"notes": ["Within 1.5 eV of the Fermi level the density of states, per eV and atom and averaged over about 0.1 eV, is highest (0.82) at −1.45 eV. It stays above half of that from −2.08 to −0.33 eV, which reaches beyond those 1.5 eV. Within 1.5 eV of the Fermi level it is lowest (0.26) at +0.35 eV.", "The remaining notes are on the crystal's structure and ground state.", "The crystal lies 6 meV per atom above another structure of this formula, one from the Materials Project in space group Pmmn."]}, "run_times": {"this_property": ["Our DFT code, r²SCAN single point with density of states (18 atoms, 9×9×9 k-mesh, 16×16×16 k-mesh for the density of states): 10 min on 16 vCPUs (Intel Xeon)."]}}